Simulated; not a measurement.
{"formula": "Sr2MgSb2", "space_group": "Cmc2_1", "property": "phonon spectrum", "method": {"name": "harmonic phonons by finite displacements in r²SCAN+rVV10", "program": "The DFT code for the forces and phonopy 4.13 for the interpolation, with our own scripts for the force constants and sums", "known_error": "In our tests of r²SCAN on insulators without moments, the highest optical frequency at Γ, without any longitudinal shift, was typically 1.3% from the measured one (91 crystals) and the entropy at 298 K 1.2% (62), with nine in ten within about 6 and 4%, but one soft polar mode was 30% too low."}, "notes": ["The force constants are from frozen waves at 6 distinct wavevectors, on a superlattice that is at least 9 Å across.", "The LO–TO splitting is from Born charges and ε∞ found by perturbation theory with r²SCAN.", "The optical frequencies at Γ are without the shift of the longitudinal modes.", "On a superlattice under 10 Å across the displacements may be off by 5% or more, since it has few of the long waves on which they rest.", "The sums over the modes are given whether or not the crystal survives to each temperature, and leave out anharmonicity and thermal expansion.", "An instability between the calculated wavevectors could be missed, as could a weak one to a uniform strain.", "The Debye temperature is that of a Debye spectrum with the same mean frequency, and can lie far from the usual one, which rests on the sound waves.", "The dispersion's lines are in the reciprocal axes of the conventional cell, and run from Γ up to the wave that doubles the primitive cell. A point with * is interpolated, which is least sure for the lowest branches, and can make a real mode imaginary. At ζ = 0 the longitudinal modes have their shift for that direction. On a superlattice under 10 Å across, a low mode with * can be off by half or more, as one was in our test of HfVGe.", "Wavevectors q are in the reciprocal axes of the conventional cell. After ≡ comes the shortest equivalent one.", "The values leave out spin–orbit coupling.", "The remaining notes are on the crystal's structure and ground state.", "Without spin–orbit coupling, a narrow gap in r²SCAN+rVV10 of a compound of Sb, Te, Hg or Tl can be too wide as well as too narrow.", "With spin–orbit coupling a gap in r²SCAN+rVV10 is usually too narrow, so it needn't be nearer the real one than the gap without."], "structure": {"cell": {"a": 4.766, "b": 17.834, "c": 7.938}, "sites": [["Sr", "4a", 0, 0.0293, 0], ["Sr", "4a", 0, 0.2027, 0.3264], ["Mg", "4a", 0, 0.4051, 0.1545], ["Sb", "4a", 0, 0.1713, 0.7423], ["Sb", "4a", 0, 0.4364, 0.7891]], "relaxed_in": "r²SCAN+rVV10", "starting_structure": "a calculated one, made by putting other elements into a structure from the Materials Project or the Crystallography Open Database and relaxing it with the learned potential PET-OMat"}, "values": {"has_imaginary_modes": false, "highest_frequency_cm-1": 275, "optical_frequencies_at_gamma_cm-1": [61, 66, 68, 76, 79, 80, 91, 95, 106, 106, 108, 109, 112, 114, 119, 125, 125, 129, 133, 136, 141, 168, 198, 240, 246, 257, 258], "highest_longitudinal_frequency_at_gamma_cm-1": 272, "frequencies_at_zone_boundary_cm-1": {"q = (1, 0, 1/2) ≡ (0, 1, 1/2)": [24, 24, 58, 58, 70, 70, 74, 74, 80, 80, 99, 99, 108, 108, 110, 110, 120, 120, 126, 126, 127, 127, 143, 143, 191, 191, 248, 248, 257, 257], "q = (0, 0, 1/2)": [27, 27, 49, 49, 50, 50, 82, 82, 87, 87, 103, 103, 104, 104, 113, 113, 118, 118, 129, 129, 130, 130, 141, 141, 193, 193, 249, 249, 257, 257], "q = (1, 0, 0) ≡ (0, 1, 0)": [30, 43, 49, 54, 58, 69, 71, 77, 77, 88, 99, 101, 101, 108, 109, 111, 115, 122, 124, 128, 133, 135, 145, 152, 171, 196, 246, 248, 257, 257], "q = (1/2, 1/2, 1/2)": [33, 33, 68, 68, 76, 76, 88, 88, 90, 90, 98, 98, 105, 105, 115, 115, 118, 118, 130, 130, 135, 135, 138, 138, 186, 186, 233, 233, 271, 271], "q = (1/2, 1/2, 0)": [54, 58, 62, 72, 73, 76, 85, 86, 92, 93, 95, 100, 103, 107, 109, 110, 117, 124, 126, 128, 129, 134, 136, 146, 177, 190, 226, 239, 266, 275]}, "dispersion_cm-1": {"(ζ, 0, 0)": {"ζ = 0": [0, 0, 0, 61, 66, 68, 76, 79, 81, 91, 95, 106, 108, 108, 109, 112, 113, 119, 125, 125, 129, 133, 141, 160, 168, 198, 240, 246, 258, 272], "ζ = 1/2*": [55, 58, 62, 67, 76, 79, 83, 87, 92, 93, 98, 98, 102, 106, 108, 115, 117, 121, 126, 127, 130, 134, 136, 146, 177, 190, 226, 239, 266, 274], "ζ = 1": [30, 43, 49, 54, 58, 69, 71, 77, 77, 88, 99, 101, 101, 108, 109, 111, 115, 122, 124, 128, 133, 135, 145, 152, 171, 196, 246, 248, 257, 257]}, "(0, ζ, 0)": {"ζ = 0": [0, 0, 0, 61, 67, 68, 76, 79, 80, 93, 95, 107, 108, 109, 109, 112, 114, 119, 125, 129, 133, 136, 138, 156, 168, 199, 246, 248, 257, 258], "ζ = 1/2*": [19, 25, 34, 58, 67, 68, 71, 77, 81, 89, 100, 103, 104, 107, 110, 111, 113, 121, 125, 126, 134, 135, 142, 154, 170, 197, 246, 248, 257, 257], "ζ = 1": [30, 43, 49, 54, 58, 69, 71, 77, 77, 88, 99, 101, 101, 108, 109, 111, 115, 122, 124, 128, 133, 135, 145, 152, 171, 196, 246, 248, 257, 257]}, "(0, 0, ζ)": {"ζ = 0": [0, 0, 0, 62, 66, 68, 76, 80, 81, 91, 95, 106, 107, 109, 110, 112, 113, 121, 125, 125, 133, 136, 141, 142, 187, 198, 240, 249, 257, 258], "ζ = 1/4*": [18, 26, 27, 54, 56, 63, 69, 82, 93, 93, 98, 102, 103, 106, 110, 114, 119, 120, 121, 127, 132, 134, 140, 142, 188, 197, 244, 249, 257, 257], "ζ = 1/2": [27, 27, 49, 49, 50, 50, 82, 82, 87, 87, 103, 103, 104, 104, 113, 113, 118, 118, 129, 129, 130, 130, 141, 141, 193, 193, 249, 249, 257, 257]}}, "density_of_states": {"bin_width_cm-1": 20, "percent_of_modes": [0, 4, 6, 12, 16, 21, 16, 5, 2, 5, 0, 4, 4, 5]}, "mean_frequency_cm-1": 124, "mean_frequency_by_element_cm-1": {"Sr": 103, "Mg": 214, "Sb": 100}, "debye_temperature_of_the_mean_frequency_K": 238, "widest_gap_cm-1": 27, "branch_groups": [{"branches": 24, "range_cm-1": [0, 160], "kinetic_energy_percent": {"Sr": 49, "Sb": 48}}, {"branches": 2, "range_cm-1": [168, 199], "kinetic_energy_percent": {"Mg": 78, "Sr": 11, "Sb": 11}}, {"branches": 2, "range_cm-1": [226, 250], "kinetic_energy_percent": {"Mg": 88}}, {"branches": 2, "range_cm-1": [257, 275], "kinetic_energy_percent": {"Mg": 91}}], "zero_point_energy_meV_per_atom": 23.1, "vibrational_free_energy_meV_per_atom": {"50 K": 22, "100 K": 16, "200 K": -10, "298 K": -48, "600 K": -207, "1000 K": -477}, "vibrational_entropy_J_per_K_mol_atoms": {"50 K": 6.5, "100 K": 17.1, "200 K": 31.9, "298 K": 41.3, "600 K": 58.4, "1000 K": 71.1}, "isochoric_heat_capacity_J_per_K_mol_atoms": {"50 K": 11.2, "100 K": 19.0, "200 K": 23.1, "298 K": 24.1, "600 K": 24.7, "1000 K": 24.9}, "isochoric_specific_heat_at_298_K_J_per_g_K": 0.271, "mean_on_site_force_constant_N_per_m": {"Sr": 62, "Mg": 70, "Sb": 83}, "rms_displacement_along_one_axis_at_298_K_Å": {"Sr": 0.123, "Mg": 0.117, "Sb": 0.11}, "rms_displacement_along_one_axis_at_0_K_Å": {"Sr": 0.047, "Mg": 0.061, "Sb": 0.041}, "rms_displacement_by_axis_at_298_K_Å": {"Sr": {"a": 0.108, "b": 0.122, "c": 0.136}, "Mg": {"a": 0.103, "b": 0.116, "c": 0.129}, "Sb": {"a": 0.092, "b": 0.106, "c": 0.128}}}, "ground_state": {"method": "r²SCAN+rVV10", "program": "dft", "energy_above_hull_meV_per_atom": 0, "magnetic_order": "none"}, "notes_on_the_results": {"notes": ["The zone's boundary is listed only where a wave doubles the cell. The softest mode there has 49% of its kinetic energy on Sr and 48% on Sb. Sr moves furthest."]}, "run_times": {"this_property": ["r²SCAN+rVV10 single point (10 atoms, 80 k-points): 26 s on 4 vCPUs (AMD EPYC).", "r²SCAN+rVV10 single point, 80 runs: from 9 s (10 atoms, 80 k-points) to 37 s (20 atoms, 40 k-points) on 16 vCPUs, summing to 27 min.", "r²SCAN DFPT permittivity and Born charges with their ground state (10 atoms, 80 k-points, 270-point k-mesh for the density and further k-points of its own for the field's response): 58 s on 16 vCPUs (AMD EPYC).", "phonopy, phonon spectrum and thermal properties from given force constants (10 atoms): 3 s on 4 vCPUs (AMD EPYC).", "phonopy, phonon density of states from given force constants (10 atoms): 2 s on 4 vCPUs (AMD EPYC).", "phonopy, phonon dispersion from given force constants (10 atoms): 3 s on 4 vCPUs (AMD EPYC).", "Together these used 7.6 vCPU-hours."]}}